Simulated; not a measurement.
{"formula": "LiYOSe", "space_group": "P4/nmm", "property": "spin–orbit splittings at the band edges", "method": {"name": "r²SCAN with spin–orbit coupling", "program": "dft", "known_error": "In our tests on 11 semiconductors with no atom heavier than tellurium, r²SCAN's split-off energies were typically 5% under the measured ones (in Carrier and Wei, arXiv:cond-mat/0403409), while its gaps are usually too narrow, and its spin splittings have had only one test against measurement (Sakano et al., arXiv:1205.3005)."}, "notes": ["The bands, and so the gap, were made self-consistent with spin–orbit coupling, with no atom moved.", "The crystal has an inversion, which with time reversal keeps every level twofold, so no band's spins are split.", "The remaining notes are on the crystal's structure and ground state.", "The gap in r²SCAN is typically 20 to 30% too narrow, by our tests."], "structure": {"origin_choice": 2, "cell": {"a": 3.901, "c": 8.893}, "sites": [["Li", "2a", 0.75, 0.25, 0], ["Y", "2c", 0.25, 0.25, 0.3768], ["O", "2b", 0.75, 0.25, 0.5], ["Se", "2c", 0.25, 0.25, 0.8202]], "relaxed_in": "r²SCAN", "starting_structure": "a calculated one, made by putting other elements into a structure from the Materials Project or the Crystallography Open Database and relaxing it with the learned potential PET-OMat"}, "values": {"r²SCAN_gap_without_the_coupling_eV": 3.21, "r²SCAN_gap_with_the_coupling_eV": 3.12, "valence_top_at": "Γ", "conduction_bottom_at": "Γ", "valence_spin_splitting_meV": 0, "valence_spin_splitting_coefficient_α_eV_Å": 0, "conduction_spin_splitting_meV": 0, "conduction_spin_splitting_coefficient_α_eV_Å": 0}, "ground_state": {"method": "r²SCAN", "program": "dft", "energy_above_hull_meV_per_atom": 23, "magnetic_order": "none"}, "notes_on_the_results": {"notes": ["Without the coupling, neither edge is a threefold level that lies clear of the other bands, so no split-off energy is given."]}, "run_times": {"this_property": ["r²SCAN+SOC single point with band energies (8 atoms, 64 k-points, with a search for the band edges over many further k-points): 7 s on 16 vCPUs (Intel Xeon)."]}}